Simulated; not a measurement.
{"series": "Capture at the (-1/-2) level of F_i in bixbyite In₂O₃, alone and with a neighbouring defect", "what_changes": "the neighbour", "about": "These values are gathered from the members' own records, and the series may have further members that aren't given here. A pair of members is compared in the methods that have both. The methods disagree on it if two put it in opposite orders, each by more than any stated margin, and it's otherwise too close to tell if one is within that margin. Signs are counted likewise. A percentage is null where the mean size is within the margin. Agreement between methods doesn't show that they're right.", "quantities": [{"quantity": "the level above the valence band, in eV", "methods_and_checks": ["DFT, in supercells of 120 to 224 sites, with the screened hybrid HSE06, r²SCAN with 1/ε∞ of exact exchange (DD-r²SCAN), the middle-range hybrid HISS and plain r²SCAN. Each has its own band edges and its own curves, along the line between the two charges' minima. A small v is a vacancy. HSE06's levels passed their lab check, missing 55 measured ones, mostly in Si, Ge and GaN, by 0.13 eV on average (10% of the gap), while HISS's and r²SCAN's failed it. HSE06's differences within a host missed by 0.14 eV, nearly their own mean size, its only three in oxides were about 0.4 eV too shallow, and no gate oxide or silicon nitride was checked."], "members": [{"member": "N_O–F_i", "note": "Its own record has further notes. The search for starts, in HSE06 or r²SCAN, met a state well under its own lowest N_O–F_i(-1), at this charge or another, in which the host had rearranged further or another defect had formed. That state wasn't taken as a start.", "HSE06": 2.23, "DD-r²SCAN": 2.86, "HISS": 2.84, "r²SCAN": 1.6}, {"member": "F_i–F_i", "note": "Its own record has further notes.", "HSE06": 1.39, "DD-r²SCAN": 1.96, "HISS": 1.95, "r²SCAN": 0.69}, {"member": "Mg_In–F_i", "note": "It lies on site 1 of In's 2 kinds (6 O at a mean 2.18 Å in the crystal). Its own record has further notes. The search for starts, in HSE06 or r²SCAN, met a state well under its own lowest Mg_In–F_i(-1), at this charge or another, in which the host had rearranged further or another defect had formed. That state wasn't taken as a start.", "HSE06": 1.69, "DD-r²SCAN": 2.27, "HISS": 2.25, "r²SCAN": 0.98}, {"member": "Zn_In–F_i", "note": "It lies on site 1 of In's 2 kinds (6 O at a mean 2.18 Å in the crystal). Its own record has further notes.", "HSE06": 1.69, "DD-r²SCAN": 2.27, "HISS": 2.25, "r²SCAN": 1.01}], "agreement": {"margin": 0.03, "all methods": {"on_each_member's_sign": {"agree": 4, "disagree": 0}, "on_each_pair's_order": {"agree": 5, "disagree": 0, "too_close_to_tell": 1}}, "DD-r²SCAN against HSE06": {"on_each_member's_sign": {"agree": 4, "disagree": 0}, "on_each_pair's_order": {"agree": 5, "disagree": 0, "too_close_to_tell": 1}, "mean_difference": 0.59, "mean_absolute_difference_as_percent_of_the_mean_size": 33.7, "mean_absolute_difference_in_changes_between_members_as_percent_of_their_mean_size": 7.1}, "HISS against HSE06": {"on_each_member's_sign": {"agree": 4, "disagree": 0}, "on_each_pair's_order": {"agree": 5, "disagree": 0, "too_close_to_tell": 1}, "mean_difference": 0.573, "mean_absolute_difference_as_percent_of_the_mean_size": 32.7, "mean_absolute_difference_in_changes_between_members_as_percent_of_their_mean_size": 6.0}, "r²SCAN against HSE06": {"on_each_member's_sign": {"agree": 4, "disagree": 0}, "on_each_pair's_order": {"agree": 5, "disagree": 0, "too_close_to_tell": 1}, "mean_difference": -0.68, "mean_absolute_difference_as_percent_of_the_mean_size": 38.9, "mean_absolute_difference_in_changes_between_members_as_percent_of_their_mean_size": 10.3}}}, {"quantity": "the mean of the two charges' relaxation energies, in eV", "methods_and_checks": ["DFT, in supercells of 120 to 224 sites, with the screened hybrid HSE06, r²SCAN with 1/ε∞ of exact exchange (DD-r²SCAN), the middle-range hybrid HISS and plain r²SCAN. Each has its own band edges and its own curves, along the line between the two charges' minima. A small v is a vacancy. These missed their lab check: 20 in HSE06, mostly in GaN, were too large by 0.17 eV on average (53% of their mean), as an offset and not a factor, though changes within a host were good to 28%."], "members": [{"member": "N_O–F_i", "note": "Its own record has further notes.", "HSE06": 1.12, "DD-r²SCAN": 1.22, "HISS": 1.35, "r²SCAN": 0.92}, {"member": "F_i–F_i", "note": "Its own record has further notes. r²SCAN's rests on an extended curve.", "HSE06": 1.31, "DD-r²SCAN": 1.46, "HISS": 1.57}, {"member": "Mg_In–F_i", "note": "It lies on site 1 of In's 2 kinds (6 O at a mean 2.18 Å in the crystal). Its own record has further notes. r²SCAN's rests on an extended curve.", "HSE06": 1.49, "DD-r²SCAN": 1.63, "HISS": 1.75, "r²SCAN": 1.14}, {"member": "Zn_In–F_i", "note": "It lies on site 1 of In's 2 kinds (6 O at a mean 2.18 Å in the crystal). Its own record has further notes.", "HSE06": 1.38, "DD-r²SCAN": 1.52, "HISS": 1.67, "r²SCAN": 0.93}]}, {"quantity": "the classical barrier to capturing an electron, in eV, where the level is in the gap and the curves give one under 2.5", "methods_and_checks": ["DFT, in supercells of 120 to 224 sites, with the screened hybrid HSE06, r²SCAN with 1/ε∞ of exact exchange (DD-r²SCAN), the middle-range hybrid HISS and plain r²SCAN. Each has its own band edges and its own curves, along the line between the two charges' minima. A small v is a vacancy. These missed their lab check: half of 16 in HSE06 were 0.12 to 2.3 eV where the measured activation energy is under 0.09, so a high one doesn't show that the real capture is slow."], "members": [{"member": "N_O–F_i", "note": "Its own record has further notes.", "DD-r²SCAN": 0.08}, {"member": "F_i–F_i", "note": "Its own record has further notes.", "HSE06": 0.03, "DD-r²SCAN": 0.0, "HISS": 0.0, "r²SCAN": 0.04}, {"member": "Mg_In–F_i", "note": "It lies on site 1 of In's 2 kinds (6 O at a mean 2.18 Å in the crystal). Its own record has further notes.", "DD-r²SCAN": 0.05, "HISS": 0.05}, {"member": "Zn_In–F_i", "note": "It lies on site 1 of In's 2 kinds (6 O at a mean 2.18 Å in the crystal). Its own record has further notes.", "DD-r²SCAN": 0.05, "HISS": 0.05, "r²SCAN": 0.06}]}, {"quantity": "the classical barrier to capturing a hole, in eV, where the level is in the gap and the curves give one under 2.5", "methods_and_checks": ["DFT, in supercells of 120 to 224 sites, with the screened hybrid HSE06, r²SCAN with 1/ε∞ of exact exchange (DD-r²SCAN), the middle-range hybrid HISS and plain r²SCAN. Each has its own band edges and its own curves, along the line between the two charges' minima. A small v is a vacancy. These missed their lab check: half of 16 in HSE06 were 0.12 to 2.3 eV where the measured activation energy is under 0.09, so a high one doesn't show that the real capture is slow."], "members": [{"member": "N_O–F_i", "note": "Its own record has further notes. HSE06's, DD-r²SCAN's and HISS's rest on an extended curve."}, {"member": "F_i–F_i", "note": "Its own record has further notes. HSE06's, DD-r²SCAN's, HISS's and r²SCAN's rest on an extended curve.", "HSE06": 0.0, "DD-r²SCAN": 0.03, "HISS": 0.02, "r²SCAN": 0.02}, {"member": "Mg_In–F_i", "note": "It lies on site 1 of In's 2 kinds (6 O at a mean 2.18 Å in the crystal). Its own record has further notes. HSE06's, HISS's and r²SCAN's rest on an extended curve.", "r²SCAN": 0.04}, {"member": "Zn_In–F_i", "note": "It lies on site 1 of In's 2 kinds (6 O at a mean 2.18 Å in the crystal). Its own record has further notes. HSE06's and r²SCAN's rest on an extended curve."}]}]}